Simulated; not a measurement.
{"formula": "Sc2Pd3", "space_group": "Cmcm", "property": "relaxed structure and formation energy", "method": {"name": "r²SCAN", "program": "dft", "known_error": "On alloys and other crystals with few anions or none in our tests, it missed measured formation enthalpies by 0.05 eV per atom and volumes by 1.5% on average. Its competing phases and elements may have used any of our builds. Put on one zero, their energies agreed within 0.13 meV per atom in nine of ten, but about one magnetic run in fifty ended in another state."}, "notes": ["A learned potential took the relaxation's first steps, and DFT finished it. No distortion of lower symmetry was looked for, except any that an order of spins or orbitals brings, so the crystal may be unstable against one.", "The hull is built from a list of measured and predicted phases of these elements, in the same method. Most of those were relaxed by a learned potential and then loosely by DFT, which in a few left the potential's cell as it was.", "In our tests the cohesive energies of 22 transition metals missed by 0.4 eV per atom on average, and a compound carries its elements' errors in proportion.", "The states at the Fermi level are averaged over about 0.1 eV.", "A label such as Pd1 counts that element's sites, in the structure's order.", "The formation energy is relative to hcp Sc (ferromagnetic in r²SCAN, unlike the real metal; the moments lower that metal by about 40 meV per Sc atom) and fcc Pd (ferromagnetic in r²SCAN, unlike the real metal; the moments lower that metal by about 10 meV per Pd atom)."], "structure": {"cell": {"a": 15.012, "b": 4.8, "c": 4.752}, "sites": [["Sc", "8g", 0.1086, 0.2352, 0.25], ["Pd", "4c", 0, 0.7325, 0.25], ["Pd", "8g", 0.1972, 0.7169, 0.25]], "relaxed_in": "r²SCAN", "before_relaxation": {"source": "a calculated one from the Alexandria database", "space_group": "Cmcm", "cell": {"a": 15.111, "b": 4.82, "c": 4.798}, "sites": [["Sc", "8g", 0.1087, 0.2367, 0.25], ["Pd", "4c", 0, 0.7364, 0.25], ["Pd", "8g", 0.1967, 0.7216, 0.25]]}}, "values": {"formation_energy_eV_per_atom": -0.885, "energy_above_hull_meV_per_atom": 32, "cohesive_energy_eV_per_atom": 4.96, "band_gap_eV": 0.0, "states_at_fermi_level_per_eV_per_atom": 0.52, "unenhanced_sommerfeld_coefficient_mJ_per_K2_per_mol_of_atoms": 1.22, "density_g_per_cm3": 7.94, "volume_Å3_per_atom": 17.12, "magnetic_order": "none", "dimensions_of_bonding": 3, "is_polar": false, "nearest_neighbours_Å": {"Sc–Pd": 2.67}, "neighbours": {"Sc": "9 Pd at 2.67 to 2.92 Å and 5 Sc (1 at 3.26, 2 at 3.28 and 2 at 3.48 Å)", "Pd1": "8 Sc (6 at 2.89 and 2 at 2.91 Å) and 4 Pd (2 at 2.96 and 2 at 3.26 Å)", "Pd2": "5 Sc at 2.67 to 2.92 Å and 7 Pd at 2.87 to 3.16 Å"}, "lowest_mixture_of_other_formulas": [{"formula": "Sc3Pd5", "space_group": "Cmcm", "share_of_atoms": 0.533, "formation_energy_eV_per_atom": -0.917, "structure_is_from": "OQMD"}, {"formula": "Sc3Pd4", "space_group": "R-3", "share_of_atoms": 0.467, "formation_energy_eV_per_atom": -0.918, "structure_is_by_analogy": true}], "energy_above_that_mixture_meV_per_atom": 32}, "notes_on_the_results": {"notes": ["Another structure of this formula, one from Alexandria in space group I4/mmm, is level with the crystal, and has nearly the same volume.", "No lower state came from starting with parallel or opposed spins."]}, "run_times": {"relaxation_and_ground_state": ["The learned potential PET-MAD, first guess at the structure, which DFT may not use (10 atoms): 12 s on 4 vCPUs (AMD EPYC).", "r²SCAN single point, 12 runs: from 6 s (10 atoms, 192 k-points, light settings) to 2.3 min (20 atoms, 96 k-points, spin-polarised, light settings) on 4 vCPUs, summing to 6.5 min.", "r²SCAN relaxation (10 atoms, 216 k-points, 6 steps): 8 s on 16 vCPUs (AMD EPYC).", "r²SCAN single point with band energies (10 atoms, 280 k-points, bands at 238 k-points): 29 s on 4 vCPUs (Intel Xeon 6975P-C).", "Together these used 31 vCPU-minutes."]}}